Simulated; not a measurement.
{"formula": "FeGeOSe", "space_group": "Pca2_1", "property": "phonon spectrum", "method": {"name": "harmonic phonons by finite displacements in r²SCAN+rVV10", "program": "Our DFT code for the forces and phonopy 4.13 for the dynamical matrices, with our own scripts for the force constants, their interpolation and the sums", "known_error": "In our tests of r²SCAN, 11 of 136 crystals with a measured structure had an imaginary mode, and in 7 crystals whose lowest mode was at 20i to 73i cm⁻¹, VASP's lay within 9 cm⁻¹ of it. Those tests had phonopy's usual interpolation, and not this one, which hasn't been tested against measurement. It's least sure for the softest sound waves, which it can make too stiff or too soft, above all in layers, chains or molecules."}, "notes": ["The force constants are from frozen waves at 8 distinct wavevectors, on a superlattice that is at least 11 Å across.", "The zone's boundary is listed only where a wave doubles the cell.", "A negative frequency is an imaginary one.", "Wavevectors q are in the reciprocal axes of the conventional cell.", "The remaining notes are on the crystal's structure and ground state.", "Without a U, the gap in r²SCAN+rVV10 of a compound with moments on an open d shell can be several times too narrow.", "r²SCAN+rVV10 can choose the wrong magnetic order, or give one to a crystal that really has none."], "caution": "Some of these results are doubtful; see the notes after them.", "structure": {"cell": {"a": 5.726, "b": 8.923, "c": 5.711}, "sites": [["Fe", "4a", 0.0874, 0.049, 0], ["Ge", "4a", -0.0034, 0.6829, 0.1286], ["O", "4a", 0.0878, 0.0997, 0.6708], ["Se", "4a", 0.0656, 0.7166, 0.6871]], "relaxed_in": "r²SCAN+rVV10", "starting_structure": "a calculated one from the Open Quantum Materials Database"}, "values": {"has_imaginary_modes": true, "most_imaginary_frequency_cm-1": -20, "most_imaginary_at": "q = (1/2, 0, 0)", "highest_frequency_cm-1": 537, "optical_frequencies_at_gamma_cm-1": [9, 30, 38, 44, 50, 55, 62, 66, 89, 102, 104, 104, 110, 126, 126, 130, 138, 141, 148, 152, 159, 162, 164, 172, 177, 181, 188, 190, 199, 202, 217, 240, 250, 325, 328, 332, 347, 426, 439, 456, 464, 512, 514, 523, 529], "frequencies_at_zone_boundary_cm-1": {"q = (1/2, 0, 0)": [-20, -20, 38, 38, 42, 42, 65, 65, 80, 80, 87, 87, 96, 96, 99, 99, 122, 122, 133, 133, 152, 152, 162, 162, 166, 166, 189, 189, 198, 198, 204, 204, 214, 214, 249, 249, 331, 331, 343, 343, 431, 431, 453, 453, 511, 511, 524, 524], "q = (0, 1/2, 0)": [-16, -16, 22, 32, 41, 47, 49, 55, 68, 73, 74, 88, 101, 102, 103, 110, 123, 125, 133, 139, 141, 151, 151, 156, 158, 163, 168, 176, 181, 190, 191, 202, 202, 218, 240, 252, 327, 331, 333, 361, 432, 447, 459, 478, 516, 525, 529, 533], "q = (1/2, 1/2, 0)": [-13, -13, 44, 44, 57, 57, 65, 65, 81, 81, 88, 88, 96, 96, 101, 101, 121, 121, 133, 133, 155, 155, 160, 160, 164, 164, 191, 191, 195, 195, 205, 205, 210, 210, 251, 251, 329, 329, 348, 348, 436, 436, 458, 458, 513, 513, 525, 525], "q = (0, 0, 1/2)": [16, 16, 41, 41, 45, 45, 61, 61, 87, 87, 88, 88, 93, 93, 106, 106, 125, 125, 127, 127, 158, 158, 164, 164, 183, 183, 183, 183, 207, 207, 210, 210, 217, 217, 229, 229, 328, 328, 333, 333, 442, 442, 449, 449, 516, 516, 535, 535], "q = (1/2, 0, 1/2)": [33, 33, 33, 33, 76, 76, 76, 76, 87, 87, 87, 87, 96, 96, 96, 96, 121, 121, 121, 121, 173, 173, 173, 173, 191, 191, 191, 191, 211, 211, 211, 211, 232, 232, 232, 232, 332, 332, 332, 332, 439, 439, 439, 439, 521, 521, 521, 521], "q = (0, 1/2, 1/2)": [37, 37, 40, 40, 47, 47, 69, 69, 84, 84, 88, 88, 95, 95, 106, 106, 125, 125, 128, 128, 159, 159, 162, 162, 182, 182, 186, 186, 207, 207, 209, 209, 214, 214, 229, 229, 328, 328, 339, 339, 449, 449, 452, 452, 517, 517, 534, 534], "q = (1/2, 1/2, 1/2)": [43, 43, 43, 43, 75, 75, 75, 75, 91, 91, 91, 91, 94, 94, 94, 94, 121, 121, 121, 121, 174, 174, 174, 174, 191, 191, 191, 191, 211, 211, 211, 211, 230, 230, 230, 230, 333, 333, 333, 333, 444, 444, 444, 444, 522, 522, 522, 522]}, "dispersion_cm-1": {"(ζ, 0, 0)": {"ζ = 0": [0, 0, 0, 9, 30, 38, 44, 50, 55, 62, 66, 89, 102, 103, 104, 110, 126, 126, 130, 138, 141, 148, 152, 159, 161, 163, 172, 177, 181, 188, 190, 199, 202, 217, 240, 250, 325, 327, 332, 347, 426, 439, 456, 464, 512, 514, 523, 529], "ζ = 1/4*": [-20, 15, 20, 33, 38, 51, 53, 63, 67, 67, 72, 88, 94, 101, 103, 109, 122, 124, 128, 144, 145, 150, 154, 162, 165, 170, 182, 186, 187, 190, 201, 202, 208, 211, 244, 250, 328, 332, 333, 347, 427, 437, 453, 461, 512, 513, 523, 527], "ζ = 3/8*": [-24, 3, 32, 38, 39, 48, 62, 65, 75, 79, 79, 85, 95, 99, 100, 104, 122, 124, 129, 139, 149, 152, 159, 164, 166, 166, 189, 189, 192, 197, 203, 206, 209, 213, 247, 250, 330, 331, 339, 346, 429, 434, 452, 456, 511, 511, 524, 525], "ζ = 1/2": [-20, -20, 38, 38, 42, 42, 65, 65, 80, 80, 87, 87, 96, 96, 99, 99, 122, 122, 133, 133, 152, 152, 162, 162, 166, 166, 189, 189, 198, 198, 204, 204, 214, 214, 249, 249, 331, 331, 343, 343, 431, 431, 453, 453, 511, 511, 524, 524]}, "(0, ζ, 0)": {"ζ = 0": [0, 0, 0, 9, 30, 38, 44, 50, 55, 62, 66, 89, 102, 103, 104, 110, 126, 126, 130, 138, 141, 148, 152, 159, 161, 163, 172, 177, 181, 188, 190, 199, 202, 217, 240, 250, 325, 327, 332, 347, 426, 439, 456, 464, 512, 514, 523, 529], "ζ = 1/4*": [-11, -11, 18, 28, 31, 44, 45, 54, 64, 65, 68, 89, 102, 103, 104, 110, 125, 125, 132, 139, 141, 149, 151, 158, 160, 163, 170, 176, 181, 190, 190, 200, 202, 218, 240, 251, 326, 329, 332, 355, 429, 443, 457, 472, 514, 523, 524, 529], "ζ = 1/2": [-16, -16, 22, 32, 41, 47, 49, 55, 68, 73, 74, 88, 101, 102, 103, 110, 123, 125, 133, 139, 141, 151, 151, 156, 158, 163, 168, 176, 181, 190, 191, 202, 202, 218, 240, 252, 327, 331, 333, 361, 432, 447, 459, 478, 516, 525, 529, 533]}, "(0, 0, ζ)": {"ζ = 0": [0, 0, 0, 9, 30, 38, 44, 50, 55, 62, 66, 89, 102, 103, 104, 110, 126, 126, 130, 138, 141, 148, 152, 159, 161, 163, 172, 177, 181, 188, 190, 199, 202, 217, 240, 250, 325, 327, 332, 347, 426, 439, 456, 464, 512, 514, 523, 529], "ζ = 1/12*": [-4, 8, 15, 20, 30, 38, 47, 50, 56, 63, 66, 89, 103, 103, 105, 109, 126, 126, 130, 139, 141, 151, 154, 161, 162, 165, 172, 179, 182, 188, 191, 199, 202, 217, 240, 249, 325, 327, 332, 347, 427, 440, 455, 464, 513, 514, 523, 530], "ζ = 1/4*": [6, 24, 28, 33, 38, 47, 59, 60, 64, 65, 73, 89, 101, 102, 103, 107, 124, 126, 129, 136, 146, 151, 165, 167, 172, 175, 179, 185, 186, 195, 199, 204, 206, 220, 238, 240, 327, 327, 331, 344, 430, 445, 453, 458, 514, 521, 521, 534], "ζ = 1/2": [16, 16, 41, 41, 45, 45, 61, 61, 87, 87, 88, 88, 93, 93, 106, 106, 125, 125, 127, 127, 158, 158, 164, 164, 183, 183, 183, 183, 207, 207, 210, 210, 217, 217, 229, 229, 328, 328, 333, 333, 442, 442, 449, 449, 516, 516, 535, 535]}}, "density_of_states": {"bin_width_cm-1": 40, "percent_of_modes": [6, 14, 14, 11, 16, 11, 2, 0, 8, 0, 3, 6, 4, 5], "percent_imaginary": 0.4}, "mean_frequency_cm-1": null, "zero_point_energy_meV_per_atom": null, "vibrational_entropy_J_per_K_mol_atoms": null, "isochoric_heat_capacity_J_per_K_mol_atoms": null}, "ground_state": {"method": "r²SCAN+rVV10", "program": "our DFT code", "energy_above_hull_meV_per_atom": 224, "magnetic_order": "antiferromagnetic"}, "notes_on_the_results": {"notes": ["For the interpolation, each force constant is shared among its pair's periodic images, with weights that fall as the seventh power of their distance, and the shares are then adjusted to meet Born and Huang's conditions of rotational invariance and zero stress. That leaves the modes at the superlattice's own wavevectors as they were calculated.", "No Born charges could be had, so the LO–TO splitting is left out near Γ, and the top of each band of modes may be too low. So may the highest frequency, and any gap between the bands may be too wide or not be real.", "There are imaginary modes at 3 of the 8 wavevectors that were calculated. The lowest calculated mode is 20i cm⁻¹ at q = (1/2, 0, 0). It has 52% of its kinetic energy on Se, 25% on Ge and 18% on Fe. Se moves furthest. So the crystal would probably distort at 0 K, unless zero-point motion prevents it. Heat can make such a structure stable, which harmonic phonons can't show.", "The sums over the modes don't count as values, since they need every mode to be real. With every imaginary mode, which is 0.4% of all, taken as a real one of the same size, the sums over the zone give a mean frequency of 206 cm⁻¹, a zero-point energy of 38.3 meV per atom, and at 298 K an entropy of 33.8 and a heat capacity of 22.3 J/(K·mol of atoms). The lowest gap in the spectrum runs from 252 to 325 cm⁻¹.", "The forces are those of its calculated antiferromagnetic order at 0 K.", "The dispersion's lines are in the reciprocal axes of the conventional cell, and run from Γ up to the wave that doubles the primitive cell. A point with * is interpolated, which is least sure for the lowest branches, and can make a real mode imaginary, or an imaginary one real. A mode with * that lies below the lowest calculated one may be the interpolation's own error. Without the LO–TO splitting, its longitudinal modes may be too low at ζ = 0, and any interpolated point is less sure.", "The remaining notes are on the crystal's structure and ground state.", "The crystal's relaxation moved far from the starting structure."]}, "run_times": {"this_property": ["Our DFT code, r²SCAN+rVV10 single point, 109 runs (spin-polarised): from 57 s to 11 min (both of those: 32 atoms, 96 k-points) on 16 vCPUs, summing to 7.6 h.", "Our DFT code, PBEsol+U single point, 2 runs (32 atoms, 18 k-points, spin-polarised): 39 to 44 s each on 4 vCPUs (Intel Xeon).", "Our DFT code, PBEsol+U single point (32 atoms, 96 k-points, spin-polarised): 68 s on 16 vCPUs (Intel Xeon).", "Our DFT code, PBEsol+U search for the lowest filling of the orbitals (32 atoms, 9 k-points, spin-polarised, light settings): 76 s on 16 vCPUs (Intel Xeon).", "Our DFT code, PBEsol+U relaxation, 3 runs (32 atoms, spin-polarised): from 39 s (18 k-points, 13 steps) to 88 s (80 k-points, 8 steps) on 16 vCPUs, summing to 2.8 min.", "Our DFT code, PBEsol+U single point with band energies, 5 runs (32 atoms, 80 k-points, spin-polarised): from 34 s (bands at 34 k-points) to 97 s (bands at 32 k-points) on 16 vCPUs, summing to 4.5 min.", "Our DFT code, PBEsol+U DFPT permittivity and Born charges with their ground state, 2 runs (32 atoms, spin-polarised): 39 min (50 k-points, 6×6×6 k-mesh for the field's response in a reduced basis) and 81 min (144 k-points) on 32 vCPUs.", "phonopy, phonon spectrum and thermal properties from given force constants (16 atoms): 2 s on 4 vCPUs (AMD EPYC).", "phonopy, phonon spectrum and thermal properties from given force constants (16 atoms): 2 s on 1 vCPU (Intel Xeon).", "phonopy, phonon density of states from given force constants (16 atoms): 1 s on 1 vCPU (Intel Xeon).", "phonopy, phonon dispersion from given force constants (16 atoms): 1 s on 1 vCPU (Intel Xeon).", "Together these used 188 vCPU-hours."]}}